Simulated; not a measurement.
{"formula": "AuGa2", "space_group": "Fm-3m", "property": "the bulk modulus, at the volume where the RPA's energy is least", "method": {"name": "the RPA on the bulk modulus, starting from the crystal as relaxed in r²SCAN", "program": "VASP 6.6.1; our DFT code", "by_quantity": ["bulk modulus: RPA"], "in_general": "Exact exchange plus correlation in the random-phase approximation (RPA), on r²SCAN's orbitals (usually PBEsol's with Na), at five volumes, without vibrations. The ground state's method gives the curve's shape. Against measurements listed by Goldzak et al. (2022) and Levämäki et al. (2014), it missed on average by 2% for seven simple insulators, 4% for ten nonmagnetic transition metals and 7% for five soft metals. r²SCAN missed by 3, 8 and 6%. VASP gives the exchange and correlation energies, or our DFT code for a soft metal, and the other repeats them only in a separate check. Our own scripts choose the cells, combine and extrapolate the runs, and fit the curve.", "caveats": ["The error is judged from the energies' scatter and their changes with the settings, and from the error of the volume, on which a modulus depends steeply. It leaves out the RPA's own error."]}, "notes": ["VASP calculated the energy by the RPA, with exact exchange, on r²SCAN's orbitals, at 15.48, 17.11, 18.91, 20.89 and 23.09 Å³ per atom.", "The exact exchange has a correction for the frozen outer core of Ga, from separate runs with and without those shells in the valence.", "The error is judged from the energies' scatter and their changes with the settings, and from the error of the volume, on which a modulus depends steeply. It leaves out the RPA's own error. The calculations went as far as 216 k-points, with reduced cutoffs on the finest mesh."], "values": {"bulk_modulus_by_the_RPA_in_GPa": 88}, "structure": {"cell": {"a": 6.099}, "sites": [["Au", "4a", 0, 0, 0], ["Ga", "8c", 0.25, 0.25, 0.25]], "relaxed_in": "r²SCAN", "starting_structure": "a measured one from the Crystallography Open Database"}, "notes_on_the_results": {"notes": ["Bulk modulus by the RPA: 88 ± 10 GPa, at zero pressure and without vibrations. That is at 18.67 Å³ per atom, where its energy is least.", "From the same cells r²SCAN gives 86 GPa, at its own 18.91 Å³ per atom, and 92 at the RPA's volume. The two methods' own moduli differ by no more than the error, so this doesn't settle which is the larger.", "At those volumes the RPA's energy lies 224, 32, 0, 49 and 172 meV per atom above the lowest of them, and r²SCAN's figures are 262, 58, 0, 45 and 161.", "r²SCAN's curve is scaled and tilted to fit the RPA's energies, which scatter about it by 6.0 meV per atom. The symmetry is kept, so nothing here tests whether the crystal is stable."], "on_the_method": {"uncertainty_of_the_calculation": {"bulk modulus": "9.6 GPa"}}}, "run_times": {"this_calculation": ["Our DFT code, r²SCAN relaxation in a fixed cell, 5 runs (3 atoms, 16×16×16 k-mesh, 1 step): 7 to 9 s each on 4 vCPUs (AMD EPYC), summing to 40 s."]}}